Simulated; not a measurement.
{"formula": "CeNiNpO6", "space_group": "P-31c", "property": "band gap", "method": {"name": "HSE06, without phonons or spin–orbit coupling", "program": "dft", "known_error": "We have no test on such magnets, and in our tests on four magnetic dioxides of actinides HSE06 missed the measured gap by 0.3 eV on average."}, "notes": ["The least direct gap is taken within one spin.", "Excitations within a partly filled d shell can absorb light far below this gap.", "Spin–orbit coupling, which is left out, splits a partly filled f shell, and may change this gap markedly.", "The remaining notes are on the crystal's structure and ground state.", "A partly filled 5f shell has several states in r²SCAN, and a calculation can end in one that is up to 0.1 eV per atom above the lowest, with another gap and another ranking of the magnetic orders.", "The ground state's moments on neptunium are the spins alone, without the orbital moments that spin–orbit coupling brings. The real moments on neptunium, and their order, may be quite different, or they may vanish.", "r²SCAN puts the filled 5f levels of neptunium too high and the empty ones too low, so the real gap may be much wider than r²SCAN's, as it was by 1.5 to 2 eV in our tests of three dioxides.", "r²SCAN+U can choose the wrong magnetic order, or give one to a crystal that really has none."], "caution": "The crystal's structure or ground state is in some doubt; see the notes after the results.", "structure": {"cell": {"a": 5.266, "c": 10.034}, "sites": [["Ce", "2b", 0, 0, 0], ["Ni", "2c", "1/3", "2/3", 0.25], ["Np", "2d", "2/3", "1/3", 0.25], ["O", "12i", 0.0013, 0.3465, 0.6362]], "relaxed_in": "r²SCAN+U (U = 1 eV on Ce and 2.4 eV on Ni)", "starting_structure": "a calculated one from the Alexandria database"}, "values": {"band_gap_eV": 2.9, "gap_type": "between opposite spins", "valence_top_at": "M", "conduction_bottom_at": "Γ", "least_direct_gap_eV": 3.0, "least_direct_gap_at": "M", "band_gap_with_spin_orbit_eV": null, "sizes_of_the_largest_moments_within_atomic_spheres_μB": {"Ni": 1.7, "Np": 1.05}}, "ground_state": {"method": "r²SCAN+U", "program": "dft", "energy_above_hull_meV_per_atom": 51, "band_gap_eV": 1.46, "band_gap_with_spin_orbit_eV": 1.24, "magnetic_order": "ferrimagnetic", "kind_of_order_is_decided_in_this_method": false}, "notes_on_the_results": {"notes": ["The valence top is in the majority spin, and the conduction bottom in the other.", "HSE06 with spin–orbit coupling isn't set up here for magnets. The change that the coupling makes in r²SCAN+U would leave a gap of 2.68 eV, but what it does to this partly filled shell there needn't hold in HSE06.", "The remaining notes are on the crystal's structure and ground state.", "The magnetic order is undecided, since the lowest states are too close to rank with confidence."]}, "run_times": {"this_property": ["HSE06 single point with band energies, 2 runs (18 atoms, 32 k-points, bands at 2 k-points, spin-polarised): 2.3 to 2.4 min each on 16 vCPUs (Intel Xeon).", "PBEsol+U single point, 2 runs (18 atoms, 12 k-points, spin-polarised): 20 to 21 s each on 4 vCPUs (Intel Xeon).", "PBEsol+U search for the lowest filling of the orbitals (18 atoms, 12 k-points, spin-polarised, light settings): 48 s on 4 vCPUs (Intel Xeon).", "Together these used 81 vCPU-minutes."]}}